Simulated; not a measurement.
{"compound": "Ta(iPr-amd)(C5Me5)(NtBu)", "formula": "C22H41N3Ta", "g_per_mol": 528.5, "ligands_with_charges_guessed_from_their_bond_lengths": {"iPr-amd": "CC(C)N=C(C)[N-]C(C)C, bound by 2 N", "C5Me5": "Cc1c(C)c(C)[c-](C)c1C, bound by 5 C", "NtBu": "CC(C)(C)[N-2], bound by 1 N"}, "crystal": "The start is a measured structure (at 200 K, Yonke et al., 2012, doi:10.1021/om200961r; COD 4067950). As it's used here, it's in P2_12_12_1 and is made of molecules, with 4 C22H41N3Ta in a primitive cell.", "method": "Plane-wave PAW DFT in VASP 6.6.1, at 520 eV, without spin–orbit coupling. rev-vdW-DF2 relaxed the crystal, with its cell and in its starting symmetry unless a mode at Γ proved clearly unstable, and the free molecule. r²SCAN-D4, r²SCAN+rVV10 and, in all but the dearest crystals, PBE0-D4 are single points on those structures. The compound is taken to stay this crystal and to evaporate whole: melting, other crystal forms, the loss of a ligand and decomposition weren't calculated, so a value doesn't show that it can be sublimed. Each molecule is in a cube that keeps it over 9 Å from its images, with a dipole correction. The crystal's k-mesh is 2×1×1 for its energies, in a primitive cell of 9.0×14.7×17.5 Å, and repeats over at least 10.5 Å for its relaxation. PBE0's exact exchange is cut off at 7 Å in both phases. No larger or smaller molecule was tried in the vapour. Its vibrations weren't calculated, so it has no vapour pressure, and the crystal's stability is untested.", "known_errors": ["In a check against measurements, rev-vdW-DF2 met our marks for enthalpies and temperatures, but missed our mark for changes between like compounds. They're mostly halides, carbonyls, cyclopentadienyls and β-diketonates, with no amide or alkoxide. Some vibrations, single points and gases' shapes were redone after its first scores.", "On 69 measured crystals the enthalpy's mean error was 13% in rev-vdW-DF2, 13% in r²SCAN-D4, 19% in r²SCAN+rVV10 and 11% in PBE0-D4, with biases of +8%, +3%, +17% and +3%. Part of that is the measurements', as two of one compound differ by 13% on average, in the 39 that have several. In rev-vdW-DF2 the change between 92 like pairs was off by 14 kJ/mol (81% of its mean size), with the right sign in 40 of the 53 changes of 10 kJ/mol or more.", "On 29, the kelvins at which a measured pressure is reached were off by 8%, 12%, 8% and 12%, in that order of methods, and the pressures by a mean 1.0, 1.6, 1.0 and 1.7 powers of ten. For the 16 metal-organics, hypothetical packings included, log10 of the calculated pressure over the measured one averaged +1.2, +1.9, +0.1 and +2.4, and 9 M(acac)3's entropies of sublimation were 12 to 20% too high, which r²SCAN+rVV10's high enthalpies offset.", "Hypothetical packings were off by 24% in 25 enthalpies and 15% in 6 temperatures, in rev-vdW-DF2. The worst temperature, ZrBr4's, was off by -44%.", "A second DFT program, our DFT code, repeated 44 early crystals' static energies on the same structures. It differed by a mean 1.5% in r²SCAN+rVV10, but was always lower in rev-vdW-DF2: by 4 to 7% for compounds with carbon, and by up to 18% for halides.", "In small crystals, 680 eV (six tested) or finer grids (five) moved the static energies by 0.6% at most. Another 3 Å on the least vacuum and the mesh's least repeat (eleven) moved them by up to 0.3%, or 2% in SbI3. A larger cell for the vibrations moved six crystals' entropies by up to 1.6%, and their lowest optical modes by up to 7%, but in 39 whose first cell had forces of over 0.04 eV/Å it moved the entropy by up to 6%, and in 17 of those a low mode by 10 to 58%. ", "For a random 30 early molecules of over 35 atoms, a longer search of the gas's shapes, from another seed, gained at most 0.6 kJ/mol (0.3% of the static energy). "], "spin": {"net_unpaired_electrons": "1", "about": "The lowest that was found in r²SCAN, for the molecule in its starting shape. It's held in both phases, with the crystal's molecules parallel.", "others_in_kJ_per_mol_above_it": {"3": 364}}, "sublimation": [{"change": "Ta(iPr-amd)(C5Me5)(NtBu), crystal → Ta(iPr-amd)(C5Me5)(NtBu), gas", "static_energy_kJ_per_mol": {"rev-vdW-DF2": 132.8, "r²SCAN-D4": 112.5, "r²SCAN+rVV10": 135.1, "PBE0-D4": 105.7, "range": "29.4 kJ/mol, 24% of their mean size"}, "enthalpy_at_298_K_kJ_per_mol_guessed_as_2RT_less": {"rev-vdW-DF2": 127.9, "r²SCAN-D4": 107.5, "r²SCAN+rVV10": 130.1, "PBE0-D4": 100.7, "range": "29.4 kJ/mol, 25% of their mean size"}}], "parts_of_the_first_static_energy_kJ_per_mol": {"parting_the_rigid_molecules_in_rev-vdW-DF2": 136.8, "their_relaxing_in_the_gas_in_rev-vdW-DF2": -3.9, "the_D4_term_of_r²SCAN-D4": 80.3, "the_D4_term_of_PBE0-D4": 124.6}, "in_rev-vdW-DF2": {"mean_bonds_Å": {"measured": {"Ta–N": 2.05, "Ta–C": 2.45}, "relaxed_crystal": {"Ta–N": 2.062, "Ta–C": 2.46}, "gas": {"Ta–N": 2.066, "Ta–C": 2.453}}, "crystal": {"density_g_per_cm3": 1.505, "short_contacts_between_molecules_Å": {"C···C": 3.19, "C···H": 2.7, "H···H": 2.16}, "space_group": "P2_12_12_1", "hall_symbol": "P 2ac 2ab", "cell_Å_and_degrees": [9.036, 14.744, 17.514, 90.0, 90.0, 90.0], "fractional_sites": "Ta 0.6417 0.5015 0.6758; N 0.4637 0.4950 0.6290; N 0.7809 0.5848 0.6009; N 0.7964 0.4344 0.5982; C 0.7911 0.7473 0.6288; C 0.6329 0.6899 0.5207; C 0.8144 0.2718 0.6216; C 0.6726 0.3292 0.5080; C 0.2214 0.5677 0.6273; C 0.2470 0.3977 0.6160; C 0.3295 0.4980 0.5088; C 0.8812 0.5164 0.4804; C 0.3940 0.4727 0.8175; C 0.5568 0.6644 0.8168; C 0.6404 0.3202 0.8111; C 0.9068 0.6265 0.7923; C 0.9557 0.4187 0.7845; C 0.7755 0.6754 0.5668; C 0.8053 0.3457 0.5609; C 0.3182 0.4898 0.5964; C 0.8219 0.5119 0.5602; C 0.5548 0.4887 0.8013; C 0.6285 0.5753 0.7993; C 0.6656 0.4187 0.7945; C 0.7843 0.5582 0.7927; C 0.8069 0.4630 0.7897; H 0.7020 0.7395 0.6714; H 0.7836 0.8158 0.6040; H 0.8981 0.7409 0.6582; H 0.6218 0.6396 0.4745; H 0.6322 0.7582 0.4948; H 0.5361 0.6830 0.5587; H 0.7146 0.2743 0.6576; H 0.8208 0.2042 0.5948; H 0.9121 0.2814 0.6582; H 0.6669 0.3803 0.4622; H 0.6796 0.2617 0.4812; H 0.5696 0.3333 0.5416; H 0.2139 0.5637 0.6900; H 0.1081 0.5650 0.6038; H 0.2714 0.6336 0.6124; H 0.2386 0.3891 0.6784; H 0.1346 0.3922 0.5916; H 0.3157 0.3421 0.5935; H 0.4027 0.4448 0.4858; H 0.3756 0.5645 0.4927; H 0.2195 0.4906 0.4822; H 0.9452 0.4555 0.4660; H 0.9527 0.5761 0.4729; H 0.7904 0.5219 0.4386; H 0.3503 0.4155 0.7840; H 0.3267 0.5327 0.8038; H 0.3753 0.4566 0.8783; H 0.5458 0.6746 0.8793; H 0.4449 0.6686 0.7924; H 0.6211 0.7222 0.7948; H 0.6453 0.3076 0.8735; H 0.5311 0.2974 0.7916; H 0.7243 0.2763 0.7845; H 0.9825 0.6143 0.8407; H 0.8646 0.6962 0.7977; H 0.9738 0.6227 0.7397; H 0.0229 0.4337 0.8357; H 0.9462 0.3446 0.7799; H 0.0188 0.4429 0.7346; H 0.8708 0.6832 0.5276; H 0.9082 0.3425 0.5265"}, "gas": {"Ta(iPr-amd)(C5Me5)(NtBu)": {"search": "The learned potential OrbMol-v2 relaxed 40 shaken starts, with any groups turned, and no other isomer tried. DFT relaxed the shape that it has in the crystal's start, and the potential's lowest. They ended within 0.3 kJ/mol. One ring was then turned halfway to its next atom and it was relaxed again, which gained under 0.3 kJ/mol, if anything.", "ligand_atoms_at_bonding_distance": "Ta has 5 C and 3 N", "dipole_D_in_r²SCAN": 2.74, "structure_Å": "Ta -0.022 -0.119 0.114; N -1.163 1.076 0.846; N 1.540 1.062 -0.878; N -0.113 0.175 -2.061; C 3.333 1.643 0.683; C 1.753 3.410 -0.136; C -1.750 -1.209 -3.256; C -2.247 1.202 -2.756; C -1.522 2.341 2.897; C -3.451 1.289 1.663; C -2.240 3.249 0.666; C 1.160 2.025 -3.180; C 3.105 -1.956 0.008; C 0.792 -3.193 -1.636; C 1.932 -1.038 2.896; C -1.916 -3.085 0.156; C -1.164 -1.705 2.909; C 2.485 2.111 -0.496; C -1.149 0.184 -3.094; C -2.076 1.968 1.508; C 0.874 1.081 -2.041; C 1.677 -1.985 0.460; C 0.616 -2.551 -0.294; C 1.147 -1.506 1.706; C -0.598 -2.436 0.464; C -0.260 -1.815 1.719; H 2.681 1.417 1.542; H 4.041 2.431 0.982; H 3.903 0.739 0.430; H 1.149 3.784 -0.977; H 2.469 4.197 0.151; H 1.074 3.221 0.709; H -0.986 -1.939 -3.557; H -2.191 -1.536 -2.301; H -2.544 -1.199 -4.018; H -1.837 2.218 -2.649; H -3.019 1.220 -3.541; H -2.716 0.930 -1.797; H -1.409 1.439 3.517; H -2.195 3.042 3.418; H -0.533 2.813 2.795; H -3.363 0.384 2.284; H -4.177 1.969 2.139; H -3.839 0.993 0.676; H -2.643 3.004 -0.328; H -1.266 3.744 0.530; H -2.927 3.957 1.158; H 1.156 1.482 -4.136; H 2.132 2.518 -3.062; H 0.385 2.806 -3.243; H 3.764 -1.528 0.774; H 3.236 -1.368 -0.917; H 3.462 -2.979 -0.203; H 1.474 -4.058 -1.562; H 1.226 -2.498 -2.374; H -0.161 -3.558 -2.041; H 2.903 -0.613 2.607; H 1.390 -0.270 3.467; H 2.132 -1.880 3.586; H -2.763 -2.473 0.497; H -1.995 -4.067 0.659; H -2.045 -3.259 -0.921; H -2.216 -1.590 2.609; H -1.095 -2.613 3.537; H -0.903 -0.844 3.541; H 3.170 2.308 -1.344; H -0.691 0.470 -4.060"}}}, "run_times": ["r²SCAN single point on a molecule, to choose its spin, in VASP, 2 runs (67 atoms): 114 to 124 s each on 32 vCPUs (AMD EPYC).", "rev-vdW-DF2 relaxation of a crystal and its cell in VASP (268 atoms): 7,210 s on 32 vCPUs (AMD EPYC).", "single points on a crystal, up to r²SCAN+rVV10, in VASP (268 atoms): 1,431 s on 32 vCPUs (AMD EPYC).", "single points on a crystal, up to PBE0, in VASP (268 atoms): 6,378 s on 32 vCPUs (AMD EPYC).", "rev-vdW-DF2 single point on a molecule in its crystal's shape, in VASP (67 atoms): 2,118 s on 32 vCPUs (AMD EPYC).", "a search of a molecule's shapes, with the learned potential OrbMol-v2 (67 atoms): 266 s on 8 vCPUs (Intel Xeon).", "rev-vdW-DF2 relaxation of a molecule in VASP, 3 runs (67 atoms): 1,437 to 2,341 s each on 32 vCPUs (AMD EPYC, Intel Xeon).", "single points on a molecule, up to r²SCAN+rVV10, in VASP (67 atoms): 2,653 s on 32 vCPUs (Intel Xeon).", "single points on a molecule, up to PBE0, in VASP (67 atoms): 3,711 s on 32 vCPUs (AMD EPYC)."]}